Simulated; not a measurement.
{"formula": "ZnNiPtO4", "space_group": "Imma", "property": "orbital make-up of the electronic states", "method": {"name": "r²SCAN+U (U = 2.4 eV on Ni), with Löwdin's projections of the states", "program": "our DFT code", "known_error": "In our tests on eleven compounds of Cr to Ni, VASP's U, which acts on other orbitals than our DFT code's, gave the d states 1 to 9 points more of the valence edge, in one made the lowest empty state another band's, and moved the d states' centre up by up to 0.4 eV and the anion's p down by up to 0.6 in the five where those were compared, while another choice of orbitals often changes a share by 10 to 60% of itself."}, "notes": ["Our DFT code projects the states on free atoms' orbitals, made orthogonal by Löwdin's method, and our own script averages over energy, so counts and shares are approximate.", "A shell's centre is the mean energy of the middle 80% of its filled states, over all its element's atoms, and its marks are the means around their 10% and 90% points. Its count includes its share of the bonds, so a formally empty shell has one too.", "What a shell has below the lowest energy that is counted, as in the 2s bands of N, O and F, is left out, so its count can be short.", "In our tests against measurement (in arXiv:1505.05245 and arXiv:2007.11150), r²SCAN put the d states of Zn and Cd 1.6 to 3.2 eV too high.", "Energies are from the valence-band top, and states are counted down to −12 eV, or −17 for Zn 3d. A shell may have gaps between its marks, so its centre is a mean and needn't be a level. Weight in a distant band can pull a mark far out, and the centre too.", "The U lowers the filled states of the shell that it acts on and raises the empty ones, so these figures depend on its size.", "The shares of the highest filled and the lowest empty state are means over any states that are degenerate with them. Those within 0.3 eV can differ, since a flatter band nearby can outweigh that state.", "The rest of the states lies in shells that aren't named, such as most elements' outer s, or in no orbital, as between the atoms. Most metals' empty p shells aren't projected on, so their neighbours' counts and shares take in part of that weight.", "These states are calculated without spin–orbit coupling, which would split Pt 5d.", "The remaining notes are on the crystal's structure and ground state.", "In our tests on oxides of divalent Mn or Ni, the gap in r²SCAN with a U was mostly too narrow, by up to 1.8 eV.", "r²SCAN+U can choose the wrong magnetic order, or give one to a crystal that really has none."], "structure": {"cell": {"a": 5.863, "b": 6.121, "c": 8.557}, "sites": [["Zn", "4e", 0, 0.25, 0.6457], ["Ni", "4c", 0.25, 0.25, 0.25], ["Pt", "4a", 0, 0, 0], ["O", "8h", 0, 0.0196, 0.2359], ["O", "8i", 0.2276, 0.25, 0.0036]], "relaxed_in": "r²SCAN+U (U = 2.4 eV on Ni)", "starting_structure": "a calculated one from the Alexandria database"}, "values": {"filled_shells": {"Zn 3d": {"electrons_per_atom": 9.9, "centre_eV": -5.74, "lower_mark_eV": -7.0, "upper_mark_eV": -3.9}, "Ni 3d": {"electrons_per_atom": 8.2, "centre_eV": -3.02, "lower_mark_eV": -5.9, "upper_mark_eV": -1.4}, "Pt 5d": {"electrons_per_atom": 7.6, "centre_eV": -4.31, "lower_mark_eV": -7.6, "upper_mark_eV": -1.3}, "O 2p": {"electrons_per_atom": 5.1, "centre_eV": -4.42, "lower_mark_eV": -7.4, "upper_mark_eV": -1.4}}, "shares_within_0.3_eV_of_the_valence_band_top_percent": {"O 2p": 67, "Ni 3d": 19, "Pt 5d": 11, "Zn 3d": 1, "the rest": 2}, "shares_within_0.3_eV_of_the_conduction_band_bottom_percent": {"Pt 5d": 49, "O 2p": 28, "Ni 3d": 1, "the rest": 22}, "shares_of_the_highest_filled_state_percent": {"O 2p": 68, "Ni 3d": 17, "Pt 5d": 14, "Zn 3d": 1, "the rest": 1}, "shares_of_the_lowest_empty_state_percent": {"Pt 5d": 47, "O 2p": 20, "the rest": 33}}, "ground_state": {"method": "r²SCAN+U", "program": "our DFT code", "energy_above_hull_meV_per_atom": 0, "magnetic_order": "antiferromagnetic"}, "run_times": {"this_property": ["Our DFT code, r²SCAN+U single point with density of states (28 atoms, 60 k-points, 630-point k-mesh for the density of states, spin-polarised): 94 s on 16 vCPUs (AMD EPYC)."]}}